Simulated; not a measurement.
{"formula": "LaTiAsO", "space_group": "P4/nmm", "property": "electric field gradients and quadrupole couplings", "method": {"name": "r²SCAN", "program": "dft", "known_error": "In our tests on 74 crystals, 83 quadrupole couplings of various elements lay typically 10% from the measured ones, and within 25% four times in five, though small ones can be far off."}, "notes": ["The gradients are for atoms at rest. Vzz is the tensor's principal value of largest size. A coupling is the size of eQVzz/h, for the isotope's tabulated quadrupole moment Q (Stone, IAEA, INDC(NDS)-0833, 2021)."], "caution": "Some of these results are doubtful; see the notes after them.", "values": {"sites": {"La": {"Vzz_1e21_V_per_m2": 4.74, "asymmetry": 0.0, "isotope": "139La", "quadrupole_coupling_size_MHz": 23.6, "highest_NQR_line_MHz": 5.06}, "Ti": {"Vzz_1e21_V_per_m2": 5.33, "asymmetry": 0.0, "isotope": "49Ti", "quadrupole_coupling_size_MHz": 31.9, "highest_NQR_line_MHz": 6.83}, "As": {"Vzz_1e21_V_per_m2": 2.05, "asymmetry": 0.0, "Vzz_axis": "along c", "isotope": "75As", "quadrupole_coupling_size_MHz": 15.5, "highest_NQR_line_MHz": 7.73}, "O": {"Vzz_1e21_V_per_m2": 0.71, "asymmetry": 0.0, "isotope": "17O", "quadrupole_coupling_size_MHz": 0.438, "highest_NQR_line_MHz": 0.131}}}, "structure": {"origin_choice": 2, "cell": {"a": 4.141, "c": 9.151}, "sites": [["La", "2c", 0.25, 0.25, 0.3702], ["Ti", "2a", 0.75, 0.25, 0], ["As", "2c", 0.25, 0.25, 0.8342], ["O", "2b", 0.75, 0.25, 0.5]], "relaxed_in": "r²SCAN", "starting_structure": "a calculated one from the Open Quantum Materials Database"}, "ground_state": {"method": "r²SCAN", "program": "dft", "energy_above_hull_meV_per_atom": 68, "magnetic_order": "none"}, "notes_on_the_results": {"notes": ["By Löwdin's projections, As's p orbital along the axis of Vzz holds 1.32 electrons, and the two across it 1.37 each on average. These counts move charge from anions to cations, so they compare only between sites with like neighbours, and to about 0.03 electron. In our tests an imbalance of under 0.2 electron followed the gradient poorly.", "At La, Ti and O, a coarser mesh of k-points may change the gradient by up to a quarter, or by 0.04 × 10²¹ V/m² where it is small."]}, "run_times": {"this_property": ["r²SCAN single point with electric field gradients (8 atoms, 2,400 k-points): 16 s on 16 vCPUs (AMD EPYC).", "r²SCAN single point with electric field gradients (8 atoms, 1,210 k-points): 24 s on 4 vCPUs (AMD EPYC).", "r²SCAN single point (8 atoms, 576 k-points): 29 s on 4 vCPUs (AMD EPYC).", "Together these used 7.8 vCPU-minutes."]}}